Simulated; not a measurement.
{"formula": "Ag2VI3O11", "space_group": "Pbca", "property": "relaxed structure and ground state", "method": {"name": "r²SCAN+rVV10", "program": "dft", "spin_orbit_shift_from": {"band gap": "r²SCAN+rVV10+SOC", "formation energy": "r²SCAN+rVV10+SOC"}, "in_general": "The crystal is relaxed with density functional theory in a plane-wave PAW code, using r²SCAN+rVV10, with spin. That is r²SCAN, a meta-GGA functional, with the nonlocal rVV10 term for dispersion forces. DFT starts from a learned potential's guess (PET-MAD or PET-OMat) where that lies near the starting structure, and from the starting structure too where the guess goes far. A few collinear magnetic orders are tried wherever a moment survives, and the relaxation keeps the starting symmetry unless such an order lowers it. All this is at 0 K, for perfectly ordered crystals, without zero-point energy, spin–orbit coupling or a Hubbard U."}, "values": {"volume_Å3_per_atom": 13.85, "density_g_per_cm3": 5.81, "formation_energy_eV_per_atom": -0.794, "cohesive_energy_eV_per_atom": 3.56, "band_gap_eV": 0.96, "least_direct_gap_eV": 0.98, "formation_energy_with_spin_orbit_eV_per_atom": -0.781, "band_gap_with_spin_orbit_eV": 0.92, "magnetic_order": "none"}, "structure": {"cell": {"a": 7.051, "b": 34.616, "c": 7.718}, "sites": [["Ag", "8c", 0.0482, 0.0821, 0.2363], ["Ag", "8c", 0.0458, 0.2387, 0.7816], ["V", "8c", 0.0406, 0.5819, 0.7823], ["I", "8c", 0.19, 0.6831, 0.0537], ["I", "8c", 0.1995, 0.6492, 0.5356], ["I", "8c", 0.2477, 0.0063, 0.0188], ["O", "8c", 0.0177, 0.121, 0.8743], ["O", "8c", 0.051, 0.6887, 0.4674], ["O", "8c", 0.0535, 0.5299, 0.8982], ["O", "8c", 0.0547, 0.038, 0.9518], ["O", "8c", 0.0704, 0.1865, 0.4116], ["O", "8c", 0.0814, 0.6066, 0.9556], ["O", "8c", 0.1834, 0.69, 0.8193], ["O", "8c", 0.2001, 0.6215, 0.3343], ["O", "8c", 0.2154, 0.5314, 0.2254], ["O", "8c", 0.2288, 0.7333, 0.1075], ["O", "8c", 0.2339, 0.0748, 0.6925]], "relaxed_in": "r²SCAN+rVV10", "starting_structure": "a measured one from the Crystallography Open Database", "before_relaxation": {"space_group": "Pbca", "cell": {"a": 7.172, "b": 35.245, "c": 7.776}, "sites": [["Ag", "8c", 0.0529, 0.0834, 0.2249], ["Ag", "8c", 0.0536, 0.2385, 0.7829], ["V", "8c", 0.0485, 0.5805, 0.7778], ["I", "8c", 0.1777, 0.6847, 0.0531], ["I", "8c", 0.1871, 0.6484, 0.5332], ["I", "8c", 0.2482, 0.0076, 0.0165], ["O", "8c", 0.0179, 0.1196, 0.8801], ["O", "8c", 0.0458, 0.6867, 0.4612], ["O", "8c", 0.0545, 0.5301, 0.9022], ["O", "8c", 0.0561, 0.0369, 0.9447], ["O", "8c", 0.0747, 0.1869, 0.4173], ["O", "8c", 0.0835, 0.6055, 0.947], ["O", "8c", 0.1813, 0.6896, 0.8229], ["O", "8c", 0.202, 0.6213, 0.3351], ["O", "8c", 0.2211, 0.5312, 0.2225], ["O", "8c", 0.2207, 0.7336, 0.1053], ["O", "8c", 0.2348, 0.0738, 0.6925]]}}, "measured": ["The calculation began from the structure of COD 7024504 (Sun et al., Dalton transactions (Cambridge, England : 2003), 2010, doi:10.1039/b917907k)."], "notes_on_the_results": {"notes": ["Relaxed Ag₂VI₃O₁₁: space group Pbca, 136 atoms in the primitive cell, 13.85 Å³ per atom, 5.81 g/cm³", "Neighbours: Ag1 has 6 O at 2.28 to 2.69 Å [1 more O at 3.11 Å]. Ag2 has 7 O at 2.29 to 2.98 Å [1 more O at 3.23 Å]. V has 6 O (5 at 1.61 to 2.01 and 1 at 2.45 Å) [VO₆ octahedron, uneven bonds, angles 74 to 104°]. I1 and I3 have 3 O at 1.81 to 1.87 Å [IO₃ trigonal pyramid]. I2 has 4 O (3 at 1.80 to 1.95 and 1 at 2.28 Å). O1 and O3 have 1 V at 1.86 to 2.01 Å and 1 I at 1.87 to 1.95 Å (V–O–I 115 to 130°). O2 has 1 I at 1.80 Å and 1 Ag at 2.69 Å (I–O–Ag 115°). O4 has 1 I at 1.82 Å, 1 V at 2.45 Å and 1 Ag at 2.68 Å. O5 has 2 I at 1.86 and 2.28 Å (127° apart) and 1 Ag at 2.78 Å. O6 has 1 V at 1.61 Å and 1 Ag at 2.69 Å (V–O–Ag 120°). O7, O8 and O9 have 1 I at 1.83 Å and 2 Ag at 2.28 to 2.57 Å. O10 has 1 I at 1.81 Å and 3 Ag (1 at 2.29, 1 at 2.33 and 1 at 2.98 Å). O11 has 2 V at 1.75 and 1.96 Å (147° apart). The shortest Ag–Ag distance is 3.53 Å, V–V 3.56 Å and Ag–V 3.77 Å.", "The strongest bonds, judged by their lengths, form layers, and the shortest contact between those is I–O at 2.58 Å.", "DFT ends in this structure both from the starting structure and from a learned potential's guess.", "Formation energy: −0.794 eV per atom, from fcc Ag (space group Fm-3m), bcc V (space group Im-3m), solid I₂ (space group Cmce) and O₂ molecules.", "Magnetism: no moments. No lower state came from starting with parallel or opposed spins.", "Band gap (r²SCAN+rVV10): 0.96 eV, indirect, from Γ to a point near k = (0.21, 0, 0). At their nearest, the two edges' k-points lie 0.19 Å⁻¹ apart. The least direct gap is 0.98 eV, at a point near k = (0.13, 0, 0). Here k is in the reciprocal axes of the conventional cell.", "Band gap in r²SCAN+rVV10, with spin–orbit coupling: 0.92 eV, against 0.96 eV without it. With it the least direct gap is 0.94 eV.", "In r²SCAN+rVV10 the coupling raises the formation energy by 0.013 eV per atom, to −0.781."]}, "run_times": {"this_calculation": ["The learned potential PET-OMat, first guess at the structure, which DFT may not use (136 atoms): 37 s on 4 vCPUs (AMD EPYC).", "r²SCAN+rVV10 single point, 8 runs (136 atoms): from 60 s (12 k-points) to 7.0 min (64 k-points) on 16 vCPUs, summing to 21 min.", "r²SCAN+rVV10 relaxation, 4 runs (136 atoms): from 83 s (12 k-points, 2 steps) to 5.9 min (18 k-points, 14 steps) on 16 vCPUs, summing to 12 min.", "r²SCAN+rVV10 single point with band energies, 2 runs (136 atoms, 18 k-points): 2.9 min (bands at 41 k-points) and 6.3 min (bands at 22 k-points) on 16 vCPUs.", "r²SCAN+rVV10+SOC single point with band energies, 2 runs (136 atoms, 12 k-points, bands at 14 k-points): 13 to 28 min each on 16 vCPUs.", "Together these used 22 vCPU-hours."]}}